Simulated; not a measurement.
{"formula": "CsLi2(SH)3", "space_group": "P2_1/m", "property": "spin–orbit splittings at the band edges", "method": {"name": "r²SCAN with spin–orbit coupling", "program": "dft", "known_error": "In our tests on 11 semiconductors with no atom heavier than tellurium, r²SCAN's split-off energies were typically 5% under the measured ones (in Carrier and Wei, arXiv:cond-mat/0403409), while its gaps are usually too narrow, and its spin splittings have had only one test against measurement (Sakano et al., arXiv:1205.3005)."}, "notes": ["The bands, and so the gap, were made self-consistent with spin–orbit coupling, with no atom moved.", "The crystal has an inversion, which with time reversal keeps every level twofold, so no band's spins are split.", "Coordinates of k are in the reciprocal axes of the conventional cell.", "The remaining notes are on the crystal's structure and ground state.", "The gap in r²SCAN is typically 20 to 30% too narrow, by our tests."], "values": {"r²SCAN_gap_without_the_coupling_eV": 4.18, "r²SCAN_gap_with_the_coupling_eV": 4.15, "valence_top_at": "Γ", "conduction_bottom_at": "near k = (0.24, 0, −0.14)", "valence_spin_splitting_meV": 0, "valence_spin_splitting_coefficient_α_eV_Å": 0, "conduction_spin_splitting_meV": 0, "conduction_spin_splitting_coefficient_α_eV_Å": 0}, "structure": {"cell": {"a": 7.433, "b": 6.193, "c": 7.841, "beta": 102.04}, "sites": [["Cs", "2e", 0.1601, 0.25, 0.2907], ["Li", "4f", 0.3563, -0.0006, 0.8187], ["H", "2e", 0.5897, 0.25, 0.5364], ["H", "2e", 0.7808, 0.25, 0.8855], ["H", "2e", 1.0001, 0.25, 0.6659], ["S", "2e", 0.1074, 0.25, 0.8277], ["S", "2e", 0.6124, 0.25, 0.9256], ["S", "2e", 0.7031, 0.25, 0.4237]], "relaxed_in": "r²SCAN", "starting_structure": "a guess, made by putting other elements into another crystal's structure, and relaxing or resizing it with learned potentials"}, "ground_state": {"method": "r²SCAN", "program": "dft", "energy_above_hull_meV_per_atom": 0, "magnetic_order": "none"}, "notes_on_the_results": {"notes": ["Without the coupling, neither edge is a threefold level that lies clear of the other bands, so no split-off energy is given."]}, "run_times": {"this_property": ["r²SCAN+SOC single point with band energies (18 atoms, 24 k-points, with a search for the band edges over many further k-points): 10 s on 16 vCPUs (AMD EPYC)."]}}